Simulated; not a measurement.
{"formula": "SrHfO3", "space_group": "I4/mcm", "property": "lattice thermal conductivity", "of": {"temperature_K": 300}, "method": {"name": "harmonic phonons by finite displacements in r²SCAN", "program": "Our DFT code for the forces and phonopy 4.13 for the interpolation, with our own scripts for the force constants and sums", "known_error": "In our tests of r²SCAN, 11 of 136 crystals with a measured structure had an imaginary mode, and in 7 crystals whose lowest mode was at 20i to 73i cm⁻¹, VASP's lay within 9 cm⁻¹ of it."}, "notes": ["The values leave out spin–orbit coupling.", "The remaining notes are on the crystal's structure and ground state.", "A real form can lie above another if it is made at high pressure or temperature. DFT can also misrank two forms, as r²SCAN puts rutile above anatase, and hcp Co above bcc.", "The gap in r²SCAN is typically 20 to 30% too narrow, by our tests.", "With spin–orbit coupling a gap in r²SCAN is usually too narrow, so it needn't be nearer the real one than the gap without."], "caution": "Some of these results are doubtful; see the notes after them.", "structure": {"cell": {"a": 5.742, "c": 8.295}, "sites": [["Sr", "4b", 0, 0.5, 0.25], ["Hf", "4c", 0, 0, 0], ["O", "4a", 0, 0, 0.25], ["O", "8h", 0.1958, 0.6958, 0]], "relaxed_in": "r²SCAN", "starting_structure": "a calculated one from the Materials Project"}, "values": {"conductivity_W_per_m_K": null}, "ground_state": {"method": "r²SCAN", "program": "our DFT code", "energy_above_hull_meV_per_atom": 7, "magnetic_order": "none"}, "notes_on_the_results": {"notes": ["No conductivity was calculated, since the Boltzmann equation needs every phonon to be real.", "There are imaginary modes at 3 of the 10 wavevectors that were calculated. The lowest calculated mode is 74i cm⁻¹ at Γ. It has 88% of its kinetic energy on O and 12% on Sr. O moves furthest. So the crystal would distort at 0 K, unless zero-point motion prevents it. Heat can make such a structure stable, which harmonic phonons can't show.", "The remaining notes are on the crystal's structure and ground state.", "The crystal lies 7 meV per atom above another structure of this formula, one from the Materials Project in space group Pnma."]}, "run_times": {"this_property": ["Our DFT code, r²SCAN single point, 26 runs: from 6 s (10 atoms, 4×4×4 k-mesh) to 28 s (20 atoms, 32 k-points) on 4 vCPUs (AMD EPYC), summing to 7.7 min.", "Our DFT code, r²SCAN single point, 30 runs (40 atoms, 16 k-points): 13 to 21 s each on 16 vCPUs (AMD EPYC), summing to 8.4 min.", "Our DFT code, r²SCAN DFPT permittivity and Born charges with their ground state (10 atoms, 75 k-points, 75-point k-mesh for the density and further k-points of its own for the field's response): 13 s on 4 vCPUs (AMD EPYC).", "phonopy, phonon spectrum and thermal properties from given force constants (10 atoms): 4 s on 4 vCPUs (AMD EPYC).", "phonopy, phonon density of states from given force constants (10 atoms): 3 s on 4 vCPUs (AMD EPYC).", "Together these used 2.8 vCPU-hours."]}}